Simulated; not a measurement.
{"formula": "La2NiN3", "space_group": "Immm", "property": "magnetic ground state among collinear orders", "method": {"name": "r²SCAN", "program": "dft", "known_error": "On metals of V to Ni other than oxides and halides in our tests, it told rightly whether a magnet has a net moment or is an antiferromagnet in 82 of 96, made strong magnets' net moments 14% too large on average, and gave moments to 13 of 22 that have no magnetic order. Its competing phases and elements may have used one too. Put on one zero, their energies agreed within 0.13 meV per atom in nine of ten, but about one magnetic run in fifty ended in another state."}, "notes": ["The moments are spins alone, and a site's is that within a sphere whose radius is about 0.4 of its atom's shortest bond.", "A label such as N1 counts that element's sites, in the structure's order.", "Moments that are too large can reverse the polarisation's sign, as they do in iron.", "In our tests r²SCAN made most magnetic metals' net moments too large, a few by over half. A weak moment can be several times too large, and even a large one may not be real."], "caution": "Some of these results are doubtful; see the notes after them.", "values": {"magnetic_order": "ferromagnetic", "kind_of_order_is_decided_in_this_method": true, "net_moment_μB_per_formula_unit": 1.02, "magnetisation_T": 0.13, "site_moments_μB": {"Ni": 0.38, "N1": 0.41, "N2": 0.07}, "spin_polarisation_at_fermi_level_percent": -82, "list_of_orders": [{"order": "parallel spins", "energy_meV_per_magnetic_atom": 0}, {"order": "spins opposed in none of the Ni–Ni pairs at 3.72 Å and all at 6.88 Å", "energy_meV_per_magnetic_atom": 10.4}, {"order": "spins opposed in half of the Ni–Ni pairs at 3.72 Å and 1/4 at 6.88 Å", "energy_meV_per_magnetic_atom": 12.4}, {"order": "spins opposed in all of the Ni–Ni pairs at 3.72 Å and half at 6.88 Å", "energy_meV_per_magnetic_atom": 27}]}, "structure": {"cell": {"a": 3.722, "b": 3.737, "c": 12.699}, "sites": [["La", "4i", 0, 0, 0.3523], ["Ni", "2a", 0, 0, 0], ["N", "2d", 0.5, 0, 0.5], ["N", "4i", 0, 0, 0.1591]], "relaxed_in": "r²SCAN", "starting_structure": "a calculated one, made by putting other elements into a structure from the Materials Project or the Crystallography Open Database and relaxing it with the learned potential PET-OMat"}, "ground_state": {"method": "r²SCAN", "program": "dft", "energy_above_hull_meV_per_atom": 23}, "notes_on_the_results": {"notes": ["By their coarse meshes of k-points, the list's energies can be several meV off.", "The polarisation is averaged over about 0.1 eV, and is negative since it favours the minority spin.", "The pairs that N bridges at over 140° are Ni–N–Ni at 3.74 Å (180°).", "This is the lowest state found from seven collinear starts. The list's distances and energies, per Ni, are from rougher runs with fewer k-points, on the structure relaxed from parallel spins. With the two compared states relaxed and with the full k-points, the best other state lies 11.2 meV per Ni higher. The list leaves out the state without moments, which lies at +136."]}}